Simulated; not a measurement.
{"material": "Pb(111) on B-ended HfB₂(0001) (aluminium diboride structure)", "family": "metal films on borides", "design": {"metal": "Pb(111)", "substrate": "HfB2(0001):B"}, "interface": "Pb(111) on B-ended HfB₂(0001) (aluminium diboride structure)", "metal_structure": "fcc", "model": "A clean film on a clean face, at 0 K. It is strained to a common cell with at least six of its atoms to a layer, and never to a smaller one or a multiple of that, even where the two lattices match, so it usually meets the face at many different sites. The work of adhesion is the work to part them, or twice the metal's surface energy if that is less. The contact angle follows from it by the Young–Dupré equation.", "method": "r²SCAN+rVV10 with PAW at 450 eV, in the DFT code. The learned potential PET-MAD searched for the face's reconstruction and the film's placing, and DFT relaxed the lowest that it found, with the ceramic's lower half held and the film's outer layers rigid. There is no dipole correction. Each material's crystal and surface energy, and an insulator's band edges, were calculated once beforehand, and aren't among this design's timed runs.", "check_against_measurements": {"summary": "The work of adhesion was compared with published wetting, mostly read at second hand (Samsonov 1973, Passerone 2006 and 2007, and others). Nearly all is of liquid drops, whose works were divided by 0.78, the median ratio of the liquids' measured tensions to the calculated surface energies. On 18 pairs, changes were 1.21 J/m² off, against 1.36 for predicting none. All 18 were calculated to wet fully, though 13 were measured at over 90°, perhaps on oxidised faces. Each value is then twice the metal's surface energy, whatever the substrate. With one disputed pair, Cu on TiB₂, the method is no better than predicting no change. The height is unchecked. Those pairs are all on TiB₂, ZrB₂ and HfB₂, so the other borides are unchecked, as are films of Sb, Bi and compounds.", "properties": {"work of adhesion": {"bar": "missed, with an error in a change of 1.21 J/m² where at most 0.45 was allowed, and 55% of signs right where 80% were needed", "least_change_taken_as_resolved": "1.3 J/m²"}}}, "work_of_adhesion_J_per_m2": 0.93, "work_to_part_J_per_m2": 2.17, "work_to_part_before_sides_relax_J_per_m2": 2.45, "work_to_part_by_PET_MAD_J_per_m2": 1.4, "given_back_as_sides_relax_J_per_m2": {"film": 0.21, "ceramic": 0.06}, "contact_angle_degrees": 0, "metal_surface_energy_J_per_m2": 0.47, "ceramic_surface_energy_mean_of_both_faces_J_per_m2": 4.41, "first_layer_above_highest_ceramic_atom_angstrom": 2.37, "first_layer_to_nearest_ceramic_atom": {"Pb–Hf": {"least_angstrom": 3.71, "mean_angstrom": 4.24, "film_atoms": 7, "film_atoms_near_the_least": 1, "near_means_within_angstrom": 0.35}, "Pb–B": {"least_angstrom": 2.52, "mean_angstrom": 2.56, "film_atoms": 7, "film_atoms_near_the_least": 7, "near_means_within_angstrom": 0.35}}, "in_the_top_angstrom_of_a_cell_of_the_bare_face": "2 B", "area_angstrom2": 76.5, "film_principal_strains": [0.0139, 0.0139], "angle_as_laid_between_film_shortest_in_plane_bond_and_face_shortest_repeat_degrees": 19.1, "k_mesh": [3, 3, 1], "structure_relaxed_by_PET_MAD": {"cell_angstrom": [[9.397, 0.0, 0.0], [-4.699, 8.138, 0.0], [0.0, 0.0, 30.864]], "elements": ["Hf", "Hf", "Hf", "Hf", "Hf", "Hf", "Hf", "Hf", "Hf", "B", "B", "B", "B", "B", "B", "B", "B", "B", "B", "B", "B", "B", "B", "B", "B", "B", "B", "Hf", "Hf", "Hf", "Hf", "Hf", "Hf", "Hf", "Hf", "Hf", "B", "B", "B", "B", "B", "B", "B", "B", "B", "B", "B", "B", "B", "B", "B", "B", "B", "B", "Hf", "Hf", "Hf", "Hf", "Hf", "Hf", "Hf", "Hf", "Hf", "B", "B", "B", "B", "B", "B", "B", "B", "B", "B", "B", "B", "B", "B", "B", "B", "B", "B", "Pb", "Pb", "Pb", "Pb", "Pb", "Pb", "Pb", "Pb", "Pb", "Pb", "Pb", "Pb", "Pb", "Pb", "Pb", "Pb", "Pb", "Pb", "Pb", "Pb", "Pb", "Pb", "Pb", "Pb", "Pb", "Pb", "Pb", "Pb"], "positions_angstrom": [[0.0, 0.0, 5.5], [-1.566, 2.713, 5.5], [-3.132, 5.426, 5.5], [3.132, 0.0, 5.5], [1.566, 2.713, 5.5], [0.0, 5.426, 5.5], [6.265, 0.0, 5.5], [4.699, 2.713, 5.5], [3.132, 5.426, 5.5], [0.001, 1.808, 7.176], [-1.566, 4.521, 7.176], [-3.132, 7.234, 7.176], [3.133, 1.808, 7.176], [1.567, 4.521, 7.176], [0.001, 7.234, 7.176], [6.265, 1.808, 7.176], [4.699, 4.521, 7.176], [3.133, 7.234, 7.176], [1.566, 0.905, 7.176], [-0.0, 3.617, 7.176], [-1.567, 6.33, 7.176], [4.698, 0.905, 7.176], [3.132, 3.617, 7.176], [1.566, 6.33, 7.176], [7.83, 0.905, 7.176], [6.264, 3.617, 7.176], [4.698, 6.33, 7.176], [0.0, 0.0, 8.914], [-1.566, 2.713, 8.914], [-3.132, 5.425, 8.914], [3.132, 0.0, 8.914], [1.566, 2.713, 8.914], [-0.0, 5.425, 8.914], [6.265, 0.0, 8.914], [4.698, 2.713, 8.914], [3.132, 5.425, 8.914], [0.001, 1.806, 10.658], [-1.568, 4.518, 10.655], [-3.132, 7.234, 10.658], [3.134, 1.808, 10.659], [1.571, 4.517, 10.654], [0.002, 7.236, 10.654], [6.267, 1.808, 10.659], [4.701, 4.52, 10.66], [3.136, 7.233, 10.657], [1.568, 0.904, 10.659], [0.002, 3.612, 10.655], [-1.567, 6.332, 10.654], [4.701, 0.906, 10.657], [3.136, 3.615, 10.658], [1.572, 6.33, 10.654], [7.834, 0.904, 10.659], [6.265, 3.616, 10.658], [4.701, 6.33, 10.659], [0.003, 0.0, 12.423], [-1.566, 2.715, 12.418], [-3.128, 5.431, 12.417], [3.14, 0.004, 12.413], [1.566, 2.711, 12.417], [0.002, 5.427, 12.376], [6.272, -0.001, 12.413], [4.701, 2.713, 12.422], [3.136, 5.422, 12.415], [0.001, 1.807, 14.086], [-1.564, 4.525, 14.094], [-3.13, 7.238, 14.08], [3.135, 1.804, 14.103], [1.571, 4.516, 14.079], [0.008, 7.236, 14.083], [6.271, 1.812, 14.105], [4.701, 4.521, 14.115], [3.138, 7.234, 14.088], [1.568, 0.906, 14.112], [0.001, 3.615, 14.086], [-1.559, 6.335, 14.092], [4.704, 0.907, 14.081], [3.138, 3.615, 14.085], [1.576, 6.326, 14.079], [7.833, 0.904, 14.112], [6.266, 3.618, 14.077], [4.707, 6.327, 14.097], [3.576, 6.579, 16.503], [0.087, 5.387, 16.145], [6.128, 4.165, 16.508], [0.828, 8.935, 16.477], [6.785, 7.754, 16.49], [-1.816, 11.175, 16.516], [4.196, 9.948, 16.534], [5.541, 6.157, 19.681], [2.167, 4.996, 19.657], [8.215, 3.828, 19.661], [2.839, 8.468, 19.694], [-0.512, 7.316, 19.68], [0.157, 10.802, 19.656], [6.195, 9.653, 19.693], [7.538, 5.777, 22.504], [4.181, 4.614, 22.504], [0.825, 3.452, 22.504], [4.853, 8.102, 22.504], [1.496, 6.939, 22.504], [2.168, 10.427, 22.504], [-1.188, 9.265, 22.504], [3.51, 6.552, 25.364], [0.154, 5.389, 25.364], [6.195, 4.227, 25.364], [0.825, 8.877, 25.364], [6.866, 7.714, 25.364], [-1.86, 11.202, 25.364], [4.181, 10.04, 25.364]]}, "structure_relaxed_by_DFT": {"cell_angstrom": [[9.397, 0.0, 0.0], [-4.699, 8.138, 0.0], [0.0, 0.0, 30.864]], "elements": ["Hf", "Hf", "Hf", "Hf", "Hf", "Hf", "Hf", "Hf", "Hf", "B", "B", "B", "B", "B", "B", "B", "B", "B", "B", "B", "B", "B", "B", "B", "B", "B", "B", "Hf", "Hf", "Hf", "Hf", "Hf", "Hf", "Hf", "Hf", "Hf", "B", "B", "B", "B", "B", "B", "B", "B", "B", "B", "B", "B", "B", "B", "B", "B", "B", "B", "Hf", "Hf", "Hf", "Hf", "Hf", "Hf", "Hf", "Hf", "Hf", "B", "B", "B", "B", "B", "B", "B", "B", "B", "B", "B", "B", "B", "B", "B", "B", "B", "B", "Pb", "Pb", "Pb", "Pb", "Pb", "Pb", "Pb", "Pb", "Pb", "Pb", "Pb", "Pb", "Pb", "Pb", "Pb", "Pb", "Pb", "Pb", "Pb", "Pb", "Pb", "Pb", "Pb", "Pb", "Pb", "Pb", "Pb", "Pb"], "positions_angstrom": [[0.0, 0.0, 5.5], [-1.566, 2.713, 5.5], [-3.132, 5.426, 5.5], [3.132, 0.0, 5.5], [1.566, 2.713, 5.5], [0.0, 5.426, 5.5], [6.265, 0.0, 5.5], [4.699, 2.713, 5.5], [3.132, 5.426, 5.5], [0.001, 1.808, 7.176], [-1.566, 4.521, 7.176], [-3.132, 7.234, 7.176], [3.133, 1.808, 7.176], [1.567, 4.521, 7.176], [0.001, 7.234, 7.176], [6.265, 1.808, 7.176], [4.699, 4.521, 7.176], [3.133, 7.234, 7.176], [1.566, 0.905, 7.176], [-0.0, 3.617, 7.176], [-1.567, 6.33, 7.176], [4.698, 0.905, 7.176], [3.132, 3.617, 7.176], [1.566, 6.33, 7.176], [7.83, 0.905, 7.176], [6.264, 3.617, 7.176], [4.698, 6.33, 7.176], [0.0, 0.0, 8.914], [-1.566, 2.713, 8.914], [-3.132, 5.425, 8.914], [3.132, 0.0, 8.914], [1.566, 2.713, 8.914], [0.0, 5.425, 8.914], [6.265, 0.0, 8.914], [4.698, 2.713, 8.914], [3.132, 5.425, 8.914], [0.001, 1.806, 10.656], [-1.568, 4.519, 10.653], [-3.132, 7.234, 10.656], [3.133, 1.808, 10.657], [1.57, 4.519, 10.652], [0.001, 7.236, 10.652], [6.266, 1.808, 10.657], [4.7, 4.521, 10.657], [3.135, 7.234, 10.656], [1.567, 0.904, 10.657], [0.001, 3.613, 10.653], [-1.567, 6.331, 10.653], [4.7, 0.905, 10.655], [3.134, 3.616, 10.656], [1.57, 6.33, 10.652], [7.832, 0.904, 10.657], [6.265, 3.616, 10.656], [4.701, 6.33, 10.657], [0.002, -0.0, 12.413], [-1.565, 2.711, 12.411], [-3.13, 5.427, 12.409], [3.134, 0.001, 12.406], [1.567, 2.71, 12.409], [0.003, 5.425, 12.364], [6.269, -0.001, 12.404], [4.701, 2.713, 12.41], [3.137, 5.424, 12.407], [-0.0, 1.806, 14.088], [-1.564, 4.524, 14.077], [-3.129, 7.237, 14.079], [3.134, 1.806, 14.091], [1.569, 4.518, 14.066], [0.007, 7.235, 14.07], [6.268, 1.806, 14.087], [4.702, 4.521, 14.096], [3.138, 7.233, 14.084], [1.572, 0.904, 14.094], [0.0, 3.617, 14.07], [-1.56, 6.333, 14.076], [4.701, 0.906, 14.073], [3.138, 3.614, 14.082], [1.573, 6.327, 14.063], [7.83, 0.903, 14.098], [6.264, 3.617, 14.077], [4.703, 6.327, 14.092], [3.56, 6.646, 16.542], [0.056, 5.42, 16.07], [6.074, 4.132, 16.542], [0.745, 9.019, 16.501], [6.643, 7.751, 16.539], [-1.822, 11.183, 16.541], [4.177, 9.937, 16.574], [5.554, 6.178, 19.622], [2.171, 5.01, 19.607], [8.203, 3.819, 19.614], [2.846, 8.457, 19.627], [-0.523, 7.334, 19.626], [0.139, 10.803, 19.619], [6.16, 9.668, 19.632], [7.54, 5.772, 22.398], [4.184, 4.609, 22.398], [0.828, 3.446, 22.398], [4.855, 8.097, 22.398], [1.499, 6.934, 22.398], [2.17, 10.422, 22.398], [-1.186, 9.259, 22.398], [3.513, 6.547, 25.258], [0.157, 5.384, 25.258], [6.198, 4.222, 25.258], [0.828, 8.872, 25.258], [6.869, 7.709, 25.258], [-1.857, 11.197, 25.258], [4.184, 10.034, 25.258]]}, "work_of_adhesion_is_capped": "The calculated work to part is larger than the metal's own work of cohesion, so the work of adhesion is the latter. The work to part is the interface's, and a margin of under about 0.1 J/m² doesn't settle which would break first.", "run_times": ["search of a film's placings with PET-MAD (109 atoms): 67 s on 16 vCPUs (AMD EPYC).", "r²SCAN+rVV10 relaxation of a slab, 5 runs (28 to 109 atoms): 25 to 187 s each on 16 vCPUs (AMD EPYC, Intel Xeon)."]}